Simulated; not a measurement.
{"formula": "CdHf(PO4)2", "space_group": "C2/m", "property": "electric field gradients and quadrupole couplings", "method": {"name": "r²SCAN", "program": "dft", "known_error": "In our tests on 74 crystals, 83 quadrupole couplings of various elements lay typically 10% from the measured ones, and within 25% four times in five, though small ones can be far off."}, "notes": ["The gradients are for atoms at rest. Vzz is the tensor's principal value of largest size. A coupling is the size of eQVzz/h, for the isotope's tabulated quadrupole moment Q (Stone, IAEA, INDC(NDS)-0833, 2021). A site's number counts its element's sites in the structure's order.", "Spin–orbit coupling is left out, which can move the gradients at and beside Hf. In our tests it moved some heavy elements' by next to nothing, and Bi's in Bi₂Se₃ by over half.", "The remaining notes are on the crystal's structure and ground state.", "The gap in r²SCAN is typically 20 to 30% too narrow, by our tests."], "structure": {"cell": {"a": 8.255, "b": 5.374, "c": 7.025, "beta": 93.1}, "sites": [["Cd", "2a", 0, 0, 0], ["Hf", "2c", 0, 0, 0.5], ["P", "4i", 0.3458, 0, 0.2614], ["O", "4i", 0.2343, 0, 0.4292], ["O", "4i", 0.2565, 0, 0.0694], ["O", "8j", 0.044, 0.2648, 0.7162]], "relaxed_in": "r²SCAN", "starting_structure": "a calculated one from the Alexandria database"}, "values": {"sites": {"Cd": {"Vzz_1e21_V_per_m2": -18.3, "asymmetry": 0.36}, "Hf": {"Vzz_1e21_V_per_m2": -19.4, "asymmetry": 0.15, "isotope": "177Hf", "quadrupole_coupling_size_MHz": 1583, "highest_NQR_line_MHz": 338}, "P": {"Vzz_1e21_V_per_m2": -2.77, "asymmetry": 0.05}, "O1": {"Vzz_1e21_V_per_m2": 9.14, "asymmetry": 0.15, "Vzz_axis": "towards a neighbouring P", "isotope": "17O", "quadrupole_coupling_size_MHz": 5.66, "highest_NQR_line_MHz": 1.69}, "O2": {"Vzz_1e21_V_per_m2": 9.38, "asymmetry": 0.57, "Vzz_axis": "at 16° to its shortest bond (to P)", "isotope": "17O", "quadrupole_coupling_size_MHz": 5.81, "highest_NQR_line_MHz": 1.65}, "O3": {"Vzz_1e21_V_per_m2": 9.04, "asymmetry": 0.42, "Vzz_axis": "towards a neighbouring P", "isotope": "17O", "quadrupole_coupling_size_MHz": 5.6, "highest_NQR_line_MHz": 1.63}}}, "ground_state": {"method": "r²SCAN", "program": "dft", "energy_above_hull_meV_per_atom": 27, "magnetic_order": "none"}, "notes_on_the_results": {"notes": ["By Löwdin's projections, O1's p orbital along the axis of Vzz holds 1.55 electrons, and the two across it 1.77 each on average; O2's p orbital along the axis of Vzz holds 1.58 electrons, and the two across it 1.79 each on average; O3's p orbital along the axis of Vzz holds 1.56 electrons, and the two across it 1.78 each on average. These counts move charge from anions to cations, so they compare only between sites with like neighbours, and to about 0.03 electron. In our tests such counts followed large changes of a gradient, but not always those of about 10%."]}, "run_times": {"this_property": ["r²SCAN single point with electric field gradients (12 atoms, 240 k-points): 22 s on 4 vCPUs (Intel Xeon).", "r²SCAN single point (12 atoms, 240 k-points): 18 s on 4 vCPUs (Intel Xeon).", "Together these used 2.7 vCPU-minutes."]}}